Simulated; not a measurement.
{"formula": "Sb3O7F", "space_group": "Cmmm", "property": "Mössbauer parameters", "of": {"nucleus": "121Sb"}, "method": {"name": "r²SCAN", "program": "dft", "known_error": "In our tests its isomer shifts missed 16 measured ones by 0.5 mm/s on average, and its quadrupole couplings missed 83 measured ones of various elements, three of them Sb's, by 10% in the median."}, "notes": ["The parameters are for atoms at rest. Velocities are for the γ ray of 37.13 keV. The coupling is eQVzz, for the ground level's tabulated quadrupole moment Q of −543 mb (Stone, IAEA, INDC(NDS)-0833, 2021). A site's number counts its element's sites in the structure's order.", "The isomer shift is against InSb, from the density at the nucleus by a straight line that is fitted to the measured shifts of 16 sites. In our tests that line put InSb itself at +0.47 mm/s, and not at zero. How well it ranks similar crystals hasn't been tested.", "Spin–orbit coupling is left out, which can move the gradients at and beside Sb. In our tests it moved some heavy elements' by next to nothing, and Bi's in Bi₂Se₃ by over half.", "Where the asymmetry is near 1, the signs and Vzz's axis say little."], "caution": "The crystal's structure or ground state is in some doubt; see the notes after the results.", "values": {"sites": {"Sb1": {"isomer_shift_mm_per_s": 9.23, "quadrupole_coupling_mm_per_s": 5.18, "Vzz_1e21_V_per_m2": -11.8, "asymmetry": 0.94, "Vzz_axis": "along c (towards a neighbouring O)"}, "Sb2": {"isomer_shift_mm_per_s": 9.4, "quadrupole_coupling_mm_per_s": 6.76, "Vzz_1e21_V_per_m2": -15.4, "asymmetry": 0.9, "Vzz_axis": "along c (towards a neighbouring O)"}}, "mean_isomer_shift_mm_per_s": 9.34}, "structure": {"cell": {"a": 6.398, "b": 10.831, "c": 3.777}, "sites": [["Sb", "2a", 0, 0, 0], ["Sb", "4i", 0, 0.3041, 0], ["O", "2d", 0, 0, 0.5], ["O", "4j", 0, 0.3184, 0.5], ["O", "8p", 0.1907, 0.1465, 0], ["F", "2b", 0.5, 0, 0]], "relaxed_in": "r²SCAN", "starting_structure": "a calculated one from the Materials Project"}, "ground_state": {"method": "r²SCAN", "program": "dft", "energy_above_hull_meV_per_atom": 39, "magnetic_order": "none"}, "notes_on_the_results": {"notes": ["By Löwdin's projections, Sb1's valence shell holds 0.94 s and 1.71 p electrons, of which the p orbital along the axis of Vzz holds 0.57 electrons, and the two across it 0.57 each on average; Sb2's valence shell holds 0.94 s and 1.69 p electrons, of which the p orbital along the axis of Vzz holds 0.56 electrons, and the two across it 0.56 each on average. These counts move charge from anions to cations, so they compare only between sites with like neighbours, and to about 0.03 electron. In our tests an imbalance of under 0.2 electron followed the gradient poorly. In a few test crystals an s electron was worth about −19 mm/s of shift, and a p electron +1.", "The remaining notes are on the crystal's structure and ground state.", "In r²SCAN, a gap as narrow as this crystal's is often half the real one, or less."]}, "run_times": {"this_property": ["r²SCAN single point with electric field gradients (11 atoms, 1,440 k-points): 11 s on 16 vCPUs (AMD EPYC).", "r²SCAN single point with electric field gradients (11 atoms, 704 k-points): 15 s on 4 vCPUs (AMD EPYC).", "r²SCAN single point (11 atoms, 704 k-points): 31 s on 4 vCPUs (AMD EPYC).", "Together these used 6.0 vCPU-minutes."]}}